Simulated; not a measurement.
{"formula": "ZnTe", "space_group": "P6_3mc", "property": "point defect", "of": {"defect": "Cu on Zn's site"}, "method": {"name": "HSE06 supercell at one k-point, with the atoms held where r²SCAN+rVV10 left them after a search in PBEsol, and corrected for its size", "program": "VASP 6.6.1, with our DFT code for the band gap and the permittivities, and pydefect 0.10.1 for the correction", "known_error": "Only two deep acceptors' levels were checked, which were 0.06 and 0.13 eV deeper than measured."}, "notes": ["Charges from +3 to −3 were calculated, in a supercell of 48 atoms whose images lie 11.1 Å apart. There, at one mean-value k-point, away from Γ, VASP relaxed 22 defect structures with PBEsol, and then, with r²SCAN+rVV10, the best at each charge that the defect held. A relaxation stops, often at its first step in the second functional, once it is predicted to gain under 4 meV more in the first or 8 meV in the second, and that gain is counted. One that runs out of steps may have up to 50 meV left. The size correction (after Kumagai and Oba) uses a static permittivity of 9.8 to 10.3 by axis.", "Where Cu has a partly filled d or f shell, its levels are less sure, since its structures and spins come from semilocal functionals, and a hybrid too can misplace such a shell.", "Only the nearest neighbours are listed, so longer bonds may be left out.", "The remaining notes are on the crystal's structure and ground state.", "A real form can lie above another if it is made at high pressure or temperature. DFT can also misrank two forms, as r²SCAN puts rutile above anatase, and hcp Co above bcc.", "The gap in r²SCAN+rVV10 is typically 20 to 30% too narrow, by our tests.", "With spin–orbit coupling a gap in r²SCAN+rVV10 is usually too narrow, so it needn't be nearer the real one than the gap without."], "caution": "Some of these results are doubtful; see the notes after them.", "values": {"host_band_gap_eV": 2.34, "stable_charges": [0, -1], "transition_levels": [{"charges": "0/-1", "above_valence_band_eV": null, "below_conduction_band_eV": null}]}, "structure": {"cell": {"a": 4.288, "c": 7.065}, "sites": [["Zn", "2b", "1/3", "2/3", 0], ["Te", "2b", "1/3", "2/3", 0.3732]], "relaxed_in": "r²SCAN+rVV10", "starting_structure": "a measured one from the Crystallography Open Database"}, "ground_state": {"method": "r²SCAN+rVV10", "program": "our DFT code", "energy_above_hull_meV_per_atom": 6, "magnetic_order": "none"}, "notes_on_the_results": {"notes": ["VASP then ran HSE06 on three of the defect's structures and on the perfect cell, with the atoms held. Those are the states that were stable in r²SCAN or might become so, with any other spin that lay lowest in PBEsol but that neither of the two could hold, and the hybrid hasn't tested any other charge. The valence-band top is the perfect cell's highest level, moved by r²SCAN's step from its k-point to the true top, and the gap of 2.3 eV is HSE06's by our DFT code. These values leave out spin–orbit coupling, which narrows the ground state's gap by 0.28 eV.", "A carrier is widely spread in the hybrid. In so small a cell its exchange with itself and the size correction then make its level too deep, so that isn't settled. In our tests such acceptors came out 0.15 to 0.35 eV deeper than measured.", "As the Fermi level rises through the gap, the defect's charge goes from 0 to −1. (0/−1) isn't settled, and came out 0.24 eV above the valence-band top and 2.10 eV below the conduction-band bottom. No positive state was found to be stable in the gap (though the crossing (+1/0) lies only 0.15 eV inside the valence band).", "Counting from the valence-band top, the study from r²SCAN+rVV10's energies, in the same gap, has (0/−1) at 0.16 eV.", "At a charge of −1, it has 4 Te at 2.57 Å, where Zn had 4 Te at 2.63 Å. At a charge of 0, with one unpaired electron and 36% of the atoms' spin on one Cu and one Te, it has 4 Te at 2.57 Å, where Zn had 4 Te at 2.63 Å.", "At a charge of 0 a carrier has a wide orbital, which in so small a cell gains up to 0.10 eV too much by exchange with itself, so it may be bound that much less.", "The remaining notes are on the crystal's structure and ground state.", "The crystal lies 6 meV per atom above another structure of this formula, a measured one (COD 1540181) in space group F-43m."]}, "run_times": {"this_property": ["Our DFT code, r²SCAN single point, 2 runs (4 atoms): 5 s (108 k-points) and 8 s (486 k-points) on 4 vCPUs (AMD EPYC).", "Our DFT code, r²SCAN single point with band energies, 3 runs (4 atoms): from 5 s (108 k-points, bands at 3 k-points) to 9 s (108 k-points, bands at 64 k-points) on 4 vCPUs (AMD EPYC), summing to 21 s.", "Our DFT code, HSE06 single point with band energies (4 atoms, 108 k-points, bands at 2 k-points): 36 s on 16 vCPUs (AMD EPYC).", "Our DFT code, r²SCAN DFPT Γ-point phonons, permittivity and Born charges with their ground state (4 atoms, 196 k-points, 600-point k-mesh for the density and further k-points of its own for the field's response): 79 s on 4 vCPUs (AMD EPYC).", "pydefect, finite-size charge corrections, 25 runs: 2 to 3 s each on 4 vCPUs (AMD EPYC), summing to 57 s.", "Its runs, timed or not, include those on the perfect crystal, and the semilocal search for the defect's structures."]}}